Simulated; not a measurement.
{"formula": "Ba2SrGa2", "space_group": "Immm", "property": "relaxed structure and formation energy", "method": {"name": "r²SCAN", "program": "dft", "known_error": "On alloys and other crystals with few anions or none in our tests, it missed measured formation enthalpies by 0.05 eV per atom and volumes by 1.5% on average. Its competing phases and elements may have used any of our builds. Put on one zero, their energies agreed within 0.13 meV per atom in nine of ten, but about one magnetic run in fifty ended in another state."}, "notes": ["A learned potential took the relaxation's first steps, and DFT finished it. No distortion of lower symmetry was looked for, except any that an order of spins or orbitals brings, so the crystal may be unstable against one.", "The hull is built from a list of measured and predicted phases of these elements, in the same method. Most of those were relaxed by a learned potential and then loosely by DFT, which in a few left the potential's cell as it was.", "The states at the Fermi level are averaged over about 0.1 eV.", "The formation energy is relative to bcc Ba, fcc Sr (ferromagnetic in r²SCAN, unlike the real metal; the moments lower that metal by about 8 meV per Sr atom) and α-Ga.", "Our list of phases has no other structure of this formula, so none was compared."], "caution": "Some of these results are doubtful; see the notes after them.", "values": {"formation_energy_eV_per_atom": -0.352, "energy_above_hull_meV_per_atom": 57, "cohesive_energy_eV_per_atom": 2.66, "band_gap_eV": 0.0, "states_at_fermi_level_per_eV_per_atom": 0.55, "unenhanced_sommerfeld_coefficient_mJ_per_K2_per_mol_of_atoms": 1.3, "density_g_per_cm3": 4.61, "volume_Å3_per_atom": 36.14, "magnetic_order": "none", "dimensions_of_bonding": 3, "is_polar": false, "nearest_neighbours_Å": {"Ga–Ga": 2.53, "Ba–Ga": 3.46, "Sr–Ga": 3.71}, "neighbours": {"Ba": "6 Ga (2 at 3.46 and 4 at 3.61 Å), 1 Ba at 3.71 Å and 4 Sr (2 at 3.77 and 2 at 4.11 Å)", "Sr": "4 Ga at 3.71 Å and 8 Ba (4 at 3.77 and 4 at 4.11 Å)", "Ga": "1 Ga at 2.53 Å, 6 Ba (2 at 3.46 and 4 at 3.61 Å) and 2 Sr at 3.71 Å"}, "lowest_mixture_of_other_formulas": [{"formula": "Ba8Ga7", "space_group": "P2_13", "share_of_atoms": 0.518, "formation_energy_eV_per_atom": -0.468, "structure_is_from": "the Materials Project"}, {"formula": "Sr8Ga7", "space_group": "P2_13", "share_of_atoms": 0.339, "formation_energy_eV_per_atom": -0.481, "structure_is_from": "the Materials Project"}, {"formula": "Ba13Sr2", "space_group": "P-1", "share_of_atoms": 0.143, "formation_energy_eV_per_atom": -0.022, "structure_is_from": "Alexandria"}], "energy_above_that_mixture_meV_per_atom": 57}, "structure": {"cell": {"a": 5.656, "b": 7.339, "c": 8.706}, "sites": [["Ba", "4i", 0, 0, 0.2867], ["Sr", "2b", 0, 0.5, 0.5], ["Ga", "4g", 0, 0.3273, 0]], "relaxed_in": "r²SCAN", "before_relaxation": {"source": "a calculated one from the Alexandria database", "space_group": "Immm", "cell": {"a": 5.625, "b": 7.349, "c": 8.959}, "sites": [["Ba", "4i", 0, 0, 0.2872], ["Sr", "2b", 0, 0.5, 0.5], ["Ga", "4g", 0, 0.324, 0]]}}, "notes_on_the_results": {"notes": ["In a separate calculation of its elastic constants at 0 K, a strain lowered the structure's energy, so it came out mechanically unstable. These values are for it undistorted.", "No moments survive from a start with parallel spins."]}, "run_times": {"relaxation_and_ground_state": ["The learned potential PET-MAD, first guess at the structure, which DFT may not use (5 atoms): 20 s on 4 vCPUs (Intel Xeon).", "r²SCAN single point, 3 runs (5 atoms): from 6 s (192 k-points, light settings) to 12 s (192 k-points, spin-polarised, light settings) on 4 vCPUs (AMD EPYC), summing to 28 s.", "r²SCAN relaxation (5 atoms, 240 k-points, 8 steps): 27 s on 4 vCPUs (AMD EPYC).", "r²SCAN relaxation (5 atoms, 576 k-points, 5 steps): 13 s on 16 vCPUs (AMD EPYC).", "r²SCAN single point with band energies (5 atoms, 288 k-points, bands at 195 k-points): 19 s on 4 vCPUs (AMD EPYC).", "Together these used 9.7 vCPU-minutes."]}}